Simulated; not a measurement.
{"material": "Ir(001) on V₂O₅(001) (shcherbinaite structure)", "family": "metal films on oxides and halides", "design": {"metal": "Ir(001)", "substrate": "V2O5(001)"}, "interface": "Ir(001) on V₂O₅(001) (shcherbinaite structure)", "metal_structure": "fcc", "model": "A clean film on a clean face, at 0 K. It is strained to a common cell with at least six of its atoms to a layer, and never to a smaller one or a multiple of that, even where the two lattices match, so it usually meets the face at many different sites. The work of adhesion is the work to part them, or twice the metal's surface energy if that is less. The contact angle follows from it by the Young–Dupré equation.", "method": "r²SCAN+rVV10 with PAW at 450 eV, in the DFT code. The learned potential PET-MAD searched for the face's reconstruction and the film's placing, and DFT relaxed the lowest that it found, with the ceramic's lower half held and the film's outer layers rigid. There is no dipole correction. Each material's crystal and surface energy, and an insulator's band edges, were calculated once beforehand, and aren't among this design's timed runs.", "check_against_measurements": {"summary": "The work of adhesion was compared with published wetting, mostly read at second hand (Harding 1970, Ogino 1973, Li 1992, Gladkikh 2015, and others). Nearly all is of liquid drops, whose works were divided by 0.78, the median ratio of the liquids' measured tensions to the calculated surface energies. On 46 pairs, changes were 0.73 J/m² off, against 0.84 for predicting none, but changes of substrate alone were no better than predicting none, and Fe, Co and Ni on silica came out about 1 J/m² too low. So the least change is supported only for a change of metal. A single contact angle, fitted to all pairs, does better, at 0.60. Pairs that reacted in the laboratory were left out, though some are allowed here, such as Ti on MgO. The angle was not scored, and the height and the barrier are unchecked. Three pairs that were found later, on Y₂O₃ and BaTiO₃, were missed by 0.4 to 0.6 J/m², and leave those figures nearly as they are. Only 16 of the listed crystals were compared, so the rest are unchecked, as are films of Sb, Bi and compounds.", "properties": {"work of adhesion": {"bar": "missed, with an error in a change of 0.73 J/m² where at most 0.45 was allowed, and 73% of signs right where 80% were needed", "least_change_taken_as_resolved": "0.8 J/m²"}}, "failed": {"a work of adhesion's change between two substrates": "an error in a change of 0.68 J/m², against a bar of 0.45 and 0.60 for predicting no change"}}, "warnings": ["A barrier below about 1 eV may be no barrier at all, since r²SCAN's Fermi level stops near its own conduction edge, which lies up to 0.8 eV below HSE06's.", "There is no Hubbard U, and no spin unless the metal is a magnet, so electrons that pass to the oxide's cations are poorly described."], "work_of_adhesion_J_per_m2": 1.09, "work_to_part_J_per_m2": 1.09, "work_to_part_before_sides_relax_J_per_m2": 1.48, "work_to_part_by_PET_MAD_J_per_m2": 0.6, "given_back_as_sides_relax_J_per_m2": {"film": 0.03, "ceramic": 0.36}, "contact_angle_degrees": 134, "metal_surface_energy_J_per_m2": 3.55, "ceramic_surface_energy_mean_of_both_faces_J_per_m2": 0.26, "first_layer_above_highest_ceramic_atom_angstrom": 1.63, "first_layer_to_nearest_ceramic_atom": {"Ir–O": {"least_angstrom": 1.94, "mean_angstrom": 2.75, "film_atoms": 16, "film_atoms_near_the_least": 8, "near_means_within_angstrom": 0.35}, "Ir–V": {"least_angstrom": 3.59, "mean_angstrom": 4.04, "film_atoms": 16, "film_atoms_near_the_least": 8, "near_means_within_angstrom": 0.35}}, "in_the_top_angstrom_of_a_cell_of_the_bare_face": "2 O", "area_angstrom2": 122.6, "film_principal_strains": [0.0653, -0.0216], "angle_as_laid_between_film_shortest_in_plane_bond_and_face_shortest_repeat_degrees": 0.0, "k_mesh": [3, 2, 1], "electron_barrier_with_HSE06_edges_eV": 0.46, "ceramic_HSE06_gap_on_its_mesh_eV": 3.27, "barrier_range_over_the_middle_atoms_eV": 0.49, "barrier_definition": "The bulk's HSE06 conduction edge, lined up on the electrostatic potential at the slab's middle atoms, less the slab's r²SCAN+rVV10 Fermi level. The range is the span of those atoms' line-ups. That span is between single sites of a thin, relaxed slab, and isn't the mean's error. In 173 test designs the innermost atoms alone moved the mean by at most about 0.25 eV.", "bulk_HSE06_and_r2SCAN_edges_seconds_on_16_CPUs": 74, "crystals": ["V₂O₅ is indexed in Pmmn, with a = 3.537 Å, b = 11.553 Å, c = 4.222 Å, as DFT relaxed it. It started from the Crystallography Open Database's entry 2020756, which PET-MAD relaxed first."], "structure_relaxed_by_PET_MAD": {"cell_angstrom": [[10.611, 0.0, 0.0], [0.0, 11.553, 0.0], [0.0, 0.0, 26.89]], "elements": ["O", "O", "O", "O", "O", "O", "V", "V", "V", "V", "V", "V", "O", "O", "O", "O", "O", "O", "O", "O", "O", "O", "O", "O", "O", "O", "O", "O", "O", "O", "V", "V", "V", "V", "V", "V", "O", "O", "O", "O", "O", "O", "O", "O", "O", "O", "O", "O", "V", "V", "V", "V", "V", "V", "O", "O", "O", "O", "O", "O", "O", "O", "O", "O", "O", "O", "O", "O", "O", "O", "O", "O", "V", "V", "V", "V", "V", "V", "O", "O", "O", "O", "O", "O", "Ir", "Ir", "Ir", "Ir", "Ir", "Ir", "Ir", "Ir", "Ir", "Ir", "Ir", "Ir", "Ir", "Ir", "Ir", "Ir", "Ir", "Ir", "Ir", "Ir", "Ir", "Ir", "Ir", "Ir", "Ir", "Ir", "Ir", "Ir", "Ir", "Ir", "Ir", "Ir", "Ir", "Ir", "Ir", "Ir", "Ir", "Ir", "Ir", "Ir", "Ir", "Ir", "Ir", "Ir", "Ir", "Ir", "Ir", "Ir", "Ir", "Ir", "Ir", "Ir", "Ir", "Ir", "Ir", "Ir", "Ir", "Ir", "Ir", "Ir", "Ir", "Ir", "Ir", "Ir"], "positions_angstrom": [[1.769, 7.508, 5.5], [5.306, 7.508, 5.5], [8.843, 7.508, 5.5], [1.769, 4.046, 5.501], [5.306, 4.046, 5.501], [8.843, 4.046, 5.501], [1.769, 7.501, 7.059], [5.306, 7.501, 7.059], [8.843, 7.501, 7.059], [1.769, 4.054, 7.06], [5.306, 4.054, 7.06], [8.843, 4.054, 7.06], [1.769, 5.778, 7.499], [5.306, 5.778, 7.499], [8.843, 5.778, 7.499], [0.0, 3.637, 7.532], [3.537, 3.637, 7.532], [7.074, 3.637, 7.532], [0.0, 7.918, 7.531], [3.538, 7.918, 7.531], [7.075, 7.918, 7.531], [1.769, 2.05, 7.565], [5.306, 2.05, 7.565], [8.843, 2.05, 7.565], [1.769, 9.505, 7.565], [5.306, 9.505, 7.565], [8.843, 9.505, 7.565], [0.0, 0.001, 7.566], [3.537, 0.001, 7.566], [7.074, 0.001, 7.566], [0.0, 9.844, 8.079], [3.537, 9.844, 8.079], [7.074, 9.844, 8.079], [0.0, 1.71, 8.079], [3.537, 1.71, 8.079], [7.074, 1.71, 8.079], [0.0, 9.858, 9.652], [3.537, 9.858, 9.652], [7.074, 9.858, 9.652], [0.0, 1.695, 9.652], [3.537, 1.695, 9.652], [7.074, 1.695, 9.652], [1.768, 7.472, 9.777], [5.306, 7.472, 9.777], [8.843, 7.472, 9.777], [1.768, 4.081, 9.777], [5.306, 4.081, 9.777], [8.843, 4.081, 9.777], [1.766, 7.475, 11.337], [5.309, 7.479, 11.349], [8.834, 7.479, 11.349], [1.767, 4.084, 11.338], [5.311, 4.078, 11.35], [8.834, 4.079, 11.35], [1.771, 5.778, 11.897], [5.308, 5.778, 11.882], [8.846, 5.779, 11.883], [-0.002, 3.726, 11.861], [3.537, 3.724, 11.86], [7.074, 3.731, 11.913], [-0.0, 7.828, 11.86], [3.538, 7.828, 11.861], [7.074, 7.822, 11.914], [1.767, 2.105, 11.663], [5.326, 2.126, 11.932], [8.82, 2.127, 11.931], [1.769, 9.451, 11.659], [5.328, 9.43, 11.927], [8.822, 9.428, 11.932], [10.561, 11.556, 11.761], [3.584, 11.555, 11.764], [7.074, 11.555, 12.045], [0.026, 9.842, 12.137], [3.51, 9.84, 12.137], [7.073, 9.821, 12.371], [10.635, 1.716, 12.14], [3.508, 1.715, 12.14], [7.072, 1.733, 12.373], [10.817, 9.909, 13.773], [3.338, 9.904, 13.774], [7.075, 9.867, 14.096], [10.812, 1.643, 13.775], [3.335, 1.645, 13.775], [7.075, 1.683, 14.096], [13.703, 15.91, 15.812], [13.718, 12.995, 15.712], [13.718, 10.089, 15.712], [13.704, 18.722, 15.81], [11.058, 15.91, 15.813], [11.044, 12.991, 15.714], [11.044, 10.086, 15.712], [11.059, 18.723, 15.809], [8.411, 15.91, 15.807], [8.392, 12.992, 15.767], [8.393, 10.087, 15.768], [8.412, 18.722, 15.806], [16.351, 15.911, 15.806], [16.368, 12.992, 15.768], [16.368, 10.09, 15.769], [16.351, 18.722, 15.807], [15.028, 17.319, 17.622], [15.033, 14.404, 17.58], [15.045, 11.542, 17.54], [15.034, 8.68, 17.58], [12.379, 17.32, 17.621], [12.379, 14.379, 17.576], [12.38, 11.54, 17.537], [12.379, 8.704, 17.577], [9.73, 17.32, 17.622], [9.724, 14.402, 17.58], [9.712, 11.542, 17.539], [9.725, 8.682, 17.581], [7.074, 17.32, 17.618], [7.073, 14.477, 17.601], [7.073, 11.543, 17.624], [7.075, 8.608, 17.601], [13.705, 15.875, 19.473], [13.705, 12.987, 19.473], [13.705, 10.098, 19.473], [13.705, 18.763, 19.473], [11.052, 15.875, 19.473], [11.052, 12.987, 19.473], [11.052, 10.098, 19.473], [11.052, 18.763, 19.473], [8.399, 15.875, 19.473], [8.399, 12.987, 19.473], [8.399, 10.098, 19.473], [8.399, 18.763, 19.473], [16.358, 15.875, 19.473], [16.358, 12.987, 19.473], [16.358, 10.098, 19.473], [16.358, 18.763, 19.473], [15.031, 17.319, 21.39], [15.031, 14.431, 21.39], [15.031, 11.542, 21.39], [15.031, 8.654, 21.39], [12.379, 17.319, 21.39], [12.379, 14.431, 21.39], [12.379, 11.542, 21.39], [12.379, 8.654, 21.39], [9.726, 17.319, 21.39], [9.726, 14.431, 21.39], [9.726, 11.542, 21.39], [9.726, 8.654, 21.39], [7.073, 17.319, 21.39], [7.073, 14.431, 21.39], [7.073, 11.542, 21.39], [7.073, 8.654, 21.39]]}, "structure_relaxed_by_DFT": {"cell_angstrom": [[10.611, 0.0, 0.0], [0.0, 11.553, 0.0], [0.0, 0.0, 26.89]], "elements": ["O", "O", "O", "O", "O", "O", "V", "V", "V", "V", "V", "V", "O", "O", "O", "O", "O", "O", "O", "O", "O", "O", "O", "O", "O", "O", "O", "O", "O", "O", "V", "V", "V", "V", "V", "V", "O", "O", "O", "O", "O", "O", "O", "O", "O", "O", "O", "O", "V", "V", "V", "V", "V", "V", "O", "O", "O", "O", "O", "O", "O", "O", "O", "O", "O", "O", "O", "O", "O", "O", "O", "O", "V", "V", "V", "V", "V", "V", "O", "O", "O", "O", "O", "O", "Ir", "Ir", "Ir", "Ir", "Ir", "Ir", "Ir", "Ir", "Ir", "Ir", "Ir", "Ir", "Ir", "Ir", "Ir", "Ir", "Ir", "Ir", "Ir", "Ir", "Ir", "Ir", "Ir", "Ir", "Ir", "Ir", "Ir", "Ir", "Ir", "Ir", "Ir", "Ir", "Ir", "Ir", "Ir", "Ir", "Ir", "Ir", "Ir", "Ir", "Ir", "Ir", "Ir", "Ir", "Ir", "Ir", "Ir", "Ir", "Ir", "Ir", "Ir", "Ir", "Ir", "Ir", "Ir", "Ir", "Ir", "Ir", "Ir", "Ir", "Ir", "Ir", "Ir", "Ir"], "positions_angstrom": [[1.769, 7.508, 5.5], [5.306, 7.508, 5.5], [8.843, 7.508, 5.5], [1.769, 4.046, 5.501], [5.306, 4.046, 5.501], [8.843, 4.046, 5.501], [1.769, 7.501, 7.059], [5.306, 7.501, 7.059], [8.843, 7.501, 7.059], [1.769, 4.054, 7.06], [5.306, 4.054, 7.06], [8.843, 4.054, 7.06], [1.769, 5.778, 7.499], [5.306, 5.778, 7.499], [8.843, 5.778, 7.499], [0.0, 3.637, 7.532], [3.537, 3.637, 7.532], [7.074, 3.637, 7.532], [0.0, 7.918, 7.531], [3.538, 7.918, 7.531], [7.075, 7.918, 7.531], [1.769, 2.05, 7.565], [5.306, 2.05, 7.565], [8.843, 2.05, 7.565], [1.769, 9.505, 7.565], [5.306, 9.505, 7.565], [8.843, 9.505, 7.565], [0.0, 0.001, 7.566], [3.537, 0.001, 7.566], [7.074, 0.001, 7.566], [0.0, 9.844, 8.079], [3.537, 9.844, 8.079], [7.074, 9.844, 8.079], [0.0, 1.71, 8.079], [3.537, 1.71, 8.079], [7.074, 1.71, 8.079], [0.0, 9.858, 9.652], [3.537, 9.858, 9.652], [7.074, 9.858, 9.652], [0.0, 1.695, 9.652], [3.537, 1.695, 9.652], [7.074, 1.695, 9.652], [1.768, 7.472, 9.777], [5.306, 7.472, 9.777], [8.843, 7.472, 9.777], [1.768, 4.081, 9.777], [5.306, 4.081, 9.777], [8.843, 4.081, 9.777], [1.769, 7.474, 11.345], [5.309, 7.48, 11.355], [8.84, 7.48, 11.355], [1.769, 4.077, 11.345], [5.308, 4.07, 11.355], [8.84, 4.07, 11.355], [1.768, 5.775, 11.881], [5.311, 5.775, 11.866], [8.837, 5.775, 11.866], [0.001, 3.715, 11.877], [3.536, 3.715, 11.878], [7.074, 3.713, 11.924], [0.001, 7.835, 11.878], [3.536, 7.835, 11.878], [7.074, 7.836, 11.924], [1.768, 2.09, 11.645], [5.327, 2.109, 11.909], [8.82, 2.109, 11.911], [1.768, 9.461, 11.645], [5.327, 9.442, 11.909], [8.82, 9.442, 11.91], [10.552, 11.552, 11.635], [3.595, 11.552, 11.633], [7.074, 11.552, 11.975], [0.023, 9.857, 12.093], [3.513, 9.857, 12.093], [7.073, 9.826, 12.346], [10.634, 1.692, 12.092], [3.513, 1.692, 12.092], [7.073, 1.725, 12.346], [10.801, 10.012, 13.729], [3.347, 10.012, 13.729], [7.071, 9.91, 14.078], [10.801, 1.535, 13.729], [3.348, 1.534, 13.728], [7.07, 1.637, 14.079], [13.699, 15.912, 15.748], [13.712, 13.027, 15.65], [13.712, 10.06, 15.651], [13.699, 18.728, 15.746], [11.056, 15.912, 15.748], [11.043, 13.027, 15.649], [11.043, 10.061, 15.65], [11.056, 18.728, 15.746], [8.409, 15.918, 15.739], [8.4, 13.022, 15.687], [8.4, 10.066, 15.687], [8.408, 18.722, 15.738], [16.346, 15.918, 15.738], [16.355, 13.022, 15.686], [16.355, 10.066, 15.687], [16.346, 18.722, 15.737], [15.023, 17.32, 17.542], [15.036, 14.4, 17.495], [15.053, 11.543, 17.471], [15.036, 8.685, 17.494], [12.378, 17.32, 17.539], [12.378, 14.373, 17.487], [12.378, 11.544, 17.461], [12.378, 8.712, 17.486], [9.732, 17.32, 17.542], [9.72, 14.4, 17.495], [9.704, 11.544, 17.471], [9.72, 8.685, 17.494], [7.072, 17.32, 17.533], [7.072, 14.487, 17.516], [7.073, 11.543, 17.528], [7.072, 8.598, 17.516], [13.704, 15.876, 19.395], [13.704, 12.987, 19.395], [13.704, 10.099, 19.395], [13.704, 18.764, 19.395], [11.052, 15.876, 19.395], [11.052, 12.987, 19.395], [11.052, 10.099, 19.395], [11.052, 18.764, 19.395], [8.399, 15.876, 19.395], [8.399, 12.987, 19.395], [8.399, 10.099, 19.395], [8.399, 18.764, 19.395], [16.357, 15.876, 19.395], [16.357, 12.987, 19.395], [16.357, 10.099, 19.395], [16.357, 18.764, 19.395], [15.031, 17.32, 21.312], [15.031, 14.431, 21.312], [15.031, 11.543, 21.312], [15.031, 8.655, 21.312], [12.378, 17.32, 21.312], [12.378, 14.431, 21.312], [12.378, 11.543, 21.312], [12.378, 8.655, 21.312], [9.725, 17.32, 21.312], [9.725, 14.431, 21.312], [9.725, 11.543, 21.312], [9.725, 8.655, 21.312], [7.072, 17.32, 21.312], [7.072, 14.431, 21.312], [7.072, 11.543, 21.312], [7.072, 8.655, 21.312]]}, "notes_on_the_results": {"warnings": ["The ceramic itself would cleave for less than the work of adhesion, at 0.52 J/m²."]}, "run_times": ["search of a film's placings with PET-MAD (148 atoms): 255 s on 16 vCPUs (AMD EPYC).", "r²SCAN+rVV10 relaxation of a slab, 5 runs (64 to 148 atoms): 45 to 255 s each on 16 vCPUs (AMD EPYC).", "r²SCAN+rVV10 levels of a slab (148 atoms): 106 s on 16 vCPUs (AMD EPYC)."]}